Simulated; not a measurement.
{"formula": "La4CBiSb", "space_group": "Cmcm", "property": "magnetic moments under pressure", "method": {"name": "r²SCAN+rVV10, from cells of slightly less and more volume with the shape and atoms relaxed, at 0 K", "program": "dft", "known_error": "In our tests of r²SCAN on three strongly magnetic metals, the net moment's fall with pressure was within 12% of the measured one in two of them, but three times too small in YFe₂, and in 29 crystals whose d ln m/d ln V was 1 or more, another meta-GGA found no magnetic order in half, and typically differed by a factor of two in the rest."}, "notes": ["The values leave out spin–orbit coupling.", "The remaining notes are on the crystal's structure and ground state.", "r²SCAN+rVV10 can give a metal moments that are too large, or that the real one lacks, and can choose the wrong order."], "values": {"log_moment_slope_with_log_volume": 0.93, "hydrostatic_bulk_modulus_GPa": 56.5}, "structure": {"cell": {"a": 7.071, "b": 17.331, "c": 7.056}, "sites": [["La", "4c", 0, 0.0803, 0.25], ["La", "4c", 0, 0.4139, 0.25], ["La", "8d", 0.25, 0.25, 0], ["C", "4c", 0, 0.2758, 0.25], ["Bi", "4c", 0, 0.6089, 0.25], ["Sb", "4c", 0, 0.8903, 0.25]], "relaxed_in": "r²SCAN+rVV10", "starting_structure": "a calculated one from the Alexandria database"}, "ground_state": {"method": "r²SCAN+rVV10", "program": "dft", "energy_above_hull_meV_per_atom": 52, "magnetic_order": "ferromagnetic"}, "notes_on_the_results": {"notes": ["With 2% less and more volume (steps of 0.02 in ln V), and the shape and atoms relaxed, in the same magnetic order, the pressure changes by +1.17 and −1.08 GPa, which is a bulk modulus of 56.5 GPa. Each 1% of volume changes a by 0.43%, b by 0.17% and c by 0.41%.", "The integral of the spin density's size, which is 0.19 μB per atom, changes by −2.14% when squeezed and by +1.58% when stretched, so d ln m/d ln V is 0.93. The net moment changes by −0.023 and +0.016 μB per formula unit."]}, "run_times": {"this_property": ["r²SCAN+rVV10 relaxation in a fixed cell, 8 runs (14 atoms, 200 k-points, spin-polarised): from 34 s (3 steps) to 3.0 min (4 steps) on 16 vCPUs, summing to 12 min."]}}